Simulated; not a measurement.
{"formula": "NbIrCuGa", "space_group": "F-43m", "property": "Bader charges", "method": {"name": "r²SCAN, with Bader's analysis of the density", "program": "our DFT code", "known_error": "In our tests on over 100 crystals, our DFT code's and VASP's mean charges of an element differed by 0.01 e in the median, and by about 0.3 e at most, in perchlorates, where our DFT code's match a calculation with all the electrons."}, "notes": ["A Bader charge is not an oxidation state: in a salt it's usually smaller, and in an alloy it also counts how the atoms share the space.", "Our own script averages the atoms' charges, and gives any maximum of the density on a bond between two like atoms of a non-metal or metalloid to those atoms.", "The values leave out spin–orbit coupling.", "The remaining notes are on the crystal's structure and ground state.", "In an intermetallic compound, boride, carbide or silicide of a transition metal, the gap in r²SCAN can be too wide as well as too narrow."], "values": {"mean_charges_e": {"Nb": 1.33, "Ir": -1.57, "Cu": -0.1, "Ga": 0.33}, "mean_basin_volumes_Å3": {"Nb": 12.8, "Ir": 20.9, "Cu": 12.1, "Ga": 12.6}}, "structure": {"cell": {"a": 6.161}, "sites": [["Nb", "4a", 0, 0, 0], ["Ir", "4c", 0.25, 0.25, 0.25], ["Cu", "4d", 0.75, 0.75, 0.75], ["Ga", "4b", 0.5, 0.5, 0.5]], "relaxed_in": "r²SCAN", "starting_structure": "a calculated one from the Open Quantum Materials Database"}, "ground_state": {"method": "r²SCAN", "program": "our DFT code", "energy_above_hull_meV_per_atom": 85, "magnetic_order": "none"}, "run_times": {"this_property": ["Our DFT code, r²SCAN single point with Bader charges (4 atoms, 9×9×9 k-mesh): 12 s on 4 vCPUs (Intel Xeon)."]}}